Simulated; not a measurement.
{"material": "amorphous SiO₂/largely crystalline HfO₂ with an oxide layer of 75% Zr and 25% Ca", "family": "dipole layers between amorphous silica and largely crystalline hafnia", "design": {"dopant": "Zr", "codopant": "Ca", "share": 25}, "added_cations_1e14_per_cm2": {"Ca": 1.81, "Zr": 5.44}, "method": "Learned potentials made this structure. NEP89 quenched the two films, and PET-MAD relaxed them, and then, with every mass set to 25 u, melted the middle of the stack at 5000 K, held it at 3200 K for 4.5 ps, cooled it to 1400 K in 9 ps and then to 100 K, and relaxed it. r²SCAN at 500 eV (PAW, Γ point, dipole correction) then relaxed it for up to 12 steps, towards 0.12 eV/Å. Atoms tagged 0 stayed where the potentials put them, and those tagged 2 moved as one body. The undoped stacks' and crystalline oxides' values were calculated beforehand in the DFT code, with the same PAW files. A threshold shift is the vacuum step of a blank, which is the same stack with a layer of HfO₂, less this stack's.", "check_against_measurements": "This method missed its check: for six elements, differences between mean shifts were 0.32 V off, where 0.25 was allowed and predicting no change gives 0.44. That supports a large change's direction, and not its size. The other quantities are unchecked. No measured shift was compared for Ca. No measured shift was compared for Zr.", "limits": "There is no silicon channel, gate metal or fixed charge, and the layer was put at the interface by hand. The potentials have no explicit long-range electrostatics. PET-MAD's energies favour large dipoles more than r²SCAN's do, so it probably exaggerates differences between layers. The slab's free faces can set its gap. The melt's height is fixed by an assumed volume for each oxide, which the added thickness mostly repeats.", "note": "This is one small glass. Its step scatters from glass to glass by 0.6 to 1.2 V, depending on the layer, so only the mean of many is a prediction. A state's shares are as the DFT code divides it among the atoms, and another division would give other shares.", "zero_of_the_shifts": "The blank only adds HfO₂ to HfO₂, which should shift nothing, yet its vacuum step lies 0.26 ± 0.05 V from that of the stack with no layer, for an unknown cause. So the zero of these shifts is unsure by about that much, and those from the blank were mostly more negative than the measured ones.", "threshold_shift_of_all_cells_V": {"mean": -0.308, "standard_error": 0.065, "cells": 126, "mean_from_the_stack_with_no_layer": -0.053}, "r2SCAN": {"vacuum_step_hafnia_less_silica_eV": -1.045, "slab_gap_eV": 3.81, "highest_filled_state_shares": {"O": 0.95, "Si": 0.0, "Hf": 0.05, "Zr": 0.0, "Ca": 0.0}, "lowest_empty_state_shares": {"O": 0.35, "Si": 0.01, "Hf": 0.03, "Zr": 0.6, "Ca": 0.0}, "threshold_shift_V": -1.34, "largest_force_left_eV_per_angstrom": 0.382, "dopants": {"Ca": {"effective_coordination_number": 4.95, "oxygen_bond_angstrom": 2.344, "share_of_its_oxygens_on_Si": 0.5, "share_of_its_oxygens_on_Hf": 0.75}, "Zr": {"effective_coordination_number": 5.25, "oxygen_bond_angstrom": 2.076, "share_of_its_oxygens_on_Si": 0.48, "share_of_its_oxygens_on_Hf": 0.56}}, "Si_O_Si_bridges": 37, "oxygens_on_one_Si": 22, "O_O_bonds": 0}, "structure_from_the_learned_potentials": {"cell_angstrom": [10.5, 10.5, 29.0], "elements": "O Si Si Si O O O Si O O O Si Si O Si O Si Si Si O Si O O Si O O O Si Si O O O O O Si O O Si O O Si O O O O Si O O Si O O O O Si O Si O O O Si Si O O Si O O O O O O O O Hf O O Hf O O O O Hf O O Hf Hf O Hf O O O Hf O Hf O O O O O Hf O Hf O O O Hf O O Hf O O Hf Hf O O Hf O O O O Hf Hf O O O O Hf O Hf O O Hf O O O Hf O O O Hf O Hf O O Hf O O Zr O O O O Ca O O Zr Zr O O Ca O O Zr Zr Zr O O", "tags": "1110001111100100011011100101100111000101100000110010101100000111001000012121221112122112221111122121211122121111212222112211112222121122222211211111111111111111111111", "positions_angstrom": [[4.29, 6.47, 11.532], [3.416, 7.542, 12.364], [6.453, 7.252, 9.18], [1.159, 3.825, 5.921], [6.919, 7.622, 5.937], [6.469, 1.469, 6.158], [10.201, 4.302, 9.925], [1.021, 7.035, 13.886], [6.798, 10.427, 15.415], [7.458, 10.426, 10.879], [3.008, 2.155, 11.882], [8.874, 3.632, 6.247], [10.361, 4.846, 8.422], [0.416, 2.353, 11.558], [3.841, 4.795, 5.725], [1.033, 4.197, 7.508], [7.846, 0.888, 6.836], [8.261, 0.931, 9.925], [1.594, 1.286, 11.799], [4.77, 3.497, 5.326], [4.327, 2.591, 10.988], [9.805, 0.562, 10.048], [0.981, 6.98, 17.941], [8.081, 8.376, 6.821], [1.217, 0.791, 8.158], [8.34, 2.471, 10.426], [1.856, 8.238, 7.339], [5.728, 7.287, 16.619], [0.588, 10.458, 9.359], [8.982, 2.022, 6.54], [10.392, 9.069, 8.79], [5.642, 8.387, 9.969], [1.407, 0.476, 13.174], [5.35, 3.31, 12.067], [2.26, 1.358, 7.055], [3.602, 4.779, 7.324], [3.718, 9.927, 8.548], [7.492, 9.764, 12.361], [2.317, 4.683, 5.133], [4.987, 1.28, 10.409], [8.366, 10.442, 14.936], [7.567, 8.204, 8.38], [1.594, 2.268, 5.906], [10.159, 4.002, 5.295], [4.715, 6.122, 5.403], [6.066, 3.047, 6.209], [3.294, 8.95, 11.595], [6.67, 2.988, 15.037], [0.318, 7.854, 7.814], [0.245, 6.421, 8.588], [1.935, 6.901, 12.557], [8.157, 9.908, 6.28], [6.497, 7.539, 15.218], [4.162, 3.597, 8.266], [10.049, 6.547, 13.469], [9.638, 3.245, 11.077], [7.372, 3.883, 5.685], [3.384, 2.216, 7.868], [7.768, 0.681, 8.421], [3.17, 9.232, 7.172], [5.41, 7.195, 6.413], [4.04, 3.752, 9.872], [6.923, 6.169, 10.317], [1.485, 10.081, 14.533], [5.585, 6.609, 7.928], [2.811, 0.039, 6.279], [1.696, 0.207, 10.558], [9.612, 7.793, 6.693], [8.996, 4.578, 7.569], [4.389, 8.449, 6.481], [5.712, 3.369, 7.781], [0.907, 8.614, 14.281], [4.115, 0.099, 23.439], [4.964, 1.776, 17.2], [5.587, 0.1, 22.054], [6.892, 1.664, 16.576], [2.822, 8.857, 23.811], [8.107, 7.098, 21.859], [9.06, 6.03, 15.909], [10.253, 3.616, 16.109], [5.157, 9.266, 18.643], [8.111, 3.599, 21.861], [9.501, 1.008, 18.626], [4.115, 3.6, 23.441], [6.699, 5.352, 22.345], [3.951, 7.826, 19.185], [8.389, 7.285, 14.512], [5.582, 7.101, 22.051], [0.016, 1.849, 23.862], [0.016, 8.851, 23.864], [2.059, 3.618, 19.296], [1.633, 5.369, 20.198], [5.442, 2.18, 19.138], [1.018, 0.608, 15.738], [4.122, 7.782, 13.794], [2.862, 0.101, 21.853], [5.263, 8.848, 23.867], [6.602, 8.899, 20.181], [9.367, 3.599, 23.442], [7.348, 5.828, 13.295], [1.449, 5.354, 22.34], [4.02, 3.454, 19.302], [2.07, 4.647, 17.475], [1.625, 6.111, 15.084], [1.452, 1.852, 22.338], [0.331, 7.103, 22.049], [4.726, 6.036, 16.637], [6.702, 1.85, 22.347], [6.791, 0.225, 18.222], [7.134, 1.955, 20.28], [4.486, 9.847, 10.336], [10.422, 5.382, 17.307], [5.587, 3.601, 22.054], [8.984, 5.674, 18.76], [1.451, 8.852, 22.337], [0.336, 0.101, 22.048], [0.014, 5.351, 23.864], [5.26, 5.351, 23.867], [1.91, 1.895, 17.833], [8.335, 3.811, 19.618], [9.365, 7.1, 23.441], [8.113, 0.094, 21.861], [7.026, 5.247, 20.224], [1.529, 9.01, 20.173], [9.013, 9.037, 15.263], [8.227, 10.43, 19.673], [2.86, 3.602, 21.857], [9.37, 0.098, 23.44], [8.073, 5.352, 23.815], [8.076, 1.852, 23.816], [2.122, 7.217, 19.499], [2.82, 5.356, 23.811], [3.226, 10.154, 17.852], [8.344, 0.3, 13.344], [6.7, 8.85, 22.344], [2.855, 7.11, 21.855], [0.334, 3.602, 22.049], [2.823, 1.853, 23.81], [4.112, 7.102, 23.44], [5.264, 1.85, 23.867], [7.823, 7.141, 19.612], [3.293, 3.09, 15.434], [8.073, 8.85, 23.817], [10.472, 1.943, 17.141], [8.857, 1.231, 15.844], [4.519, 0.506, 19.738], [2.465, 0.229, 19.645], [8.16, 8.312, 12.533], [10.304, 3.578, 18.703], [4.574, 4.909, 13.987], [6.584, 7.449, 17.997], [8.763, 4.097, 14.468], [2.989, 9.841, 15.078], [1.548, 1.874, 20.274], [5.736, 5.412, 12.26], [4.905, 2.892, 14.139], [7.231, 3.082, 18.05], [5.915, 9.74, 12.767], [8.94, 6.307, 11.479], [4.605, 0.994, 14.679], [9.075, 8.666, 19.472], [5.016, 9.401, 14.582], [3.16, 1.056, 16.352], [3.181, 5.092, 15.825], [4.945, 8.746, 16.641], [9.128, 4.133, 12.27]]}, "structure_after_r2SCAN": {"cell_angstrom": [10.5, 10.5, 29.0], "elements": "O Si Si Si O O O Si O O O Si Si O Si O Si Si Si O Si O O Si O O O Si Si O O O O O Si O O Si O O Si O O O O Si O O Si O O O O Si O Si O O O Si Si O O Si O O O O O O O O Hf O O Hf O O O O Hf O O Hf Hf O Hf O O O Hf O Hf O O O O O Hf O Hf O O O Hf O O Hf O O Hf Hf O O Hf O O O O Hf Hf O O O O Hf O Hf O O Hf O O O Hf O O O Hf O Hf O O Hf O O Zr O O O O Ca O O Zr Zr O O Ca O O Zr Zr Zr O O", "tags": "1110001111100100011011100101100111000101100000110010101100000111001000012121221112122112221111122121211122121111212222112211112222121122222211211111111111111111111111", "positions_angstrom": [[4.085, 6.722, 11.642], [3.196, 7.864, 12.362], [6.401, 7.306, 9.17], [1.159, 3.825, 5.921], [6.919, 7.622, 5.937], [6.469, 1.469, 6.158], [10.226, 4.28, 9.902], [0.762, 7.417, 13.845], [6.506, 10.97, 15.361], [7.192, 10.583, 10.775], [2.737, 2.453, 11.76], [8.874, 3.632, 6.247], [10.361, 4.846, 8.422], [0.127, 2.427, 11.685], [3.841, 4.795, 5.725], [1.033, 4.197, 7.508], [7.846, 0.888, 6.836], [8.179, 1.018, 9.914], [1.421, 1.471, 11.776], [4.77, 3.497, 5.326], [4.17, 2.783, 11.048], [9.685, 0.534, 10.068], [0.612, 7.535, 17.846], [8.081, 8.376, 6.821], [1.217, 0.791, 8.158], [8.239, 2.564, 10.369], [1.856, 8.238, 7.339], [5.446, 7.752, 16.58], [0.51, 10.504, 9.363], [8.982, 2.022, 6.54], [10.392, 9.069, 8.79], [5.61, 8.445, 9.949], [1.334, 0.675, 13.161], [5.114, 3.524, 12.19], [2.26, 1.358, 7.055], [3.602, 4.779, 7.324], [3.718, 9.927, 8.548], [7.229, 10.004, 12.287], [2.317, 4.683, 5.133], [4.831, 1.465, 10.493], [8.042, 10.893, 14.791], [7.567, 8.204, 8.38], [1.594, 2.268, 5.906], [10.159, 4.002, 5.295], [4.715, 6.122, 5.403], [6.066, 3.047, 6.209], [3.22, 9.188, 11.463], [6.574, 3.362, 15.126], [0.318, 7.854, 7.814], [0.245, 6.421, 8.588], [1.657, 7.335, 12.495], [8.157, 9.908, 6.28], [6.218, 7.97, 15.174], [4.162, 3.597, 8.266], [9.795, 6.877, 13.47], [9.477, 3.386, 11.071], [7.372, 3.883, 5.685], [3.384, 2.216, 7.868], [7.768, 0.681, 8.421], [3.17, 9.232, 7.172], [5.41, 7.195, 6.413], [4.023, 3.895, 9.85], [6.799, 6.232, 10.34], [1.238, 10.409, 14.58], [5.585, 6.609, 7.928], [2.811, 0.039, 6.279], [1.548, 0.373, 10.576], [9.612, 7.793, 6.693], [8.996, 4.578, 7.569], [4.389, 8.449, 6.481], [5.712, 3.369, 7.781], [0.605, 8.958, 14.346], [3.631, 0.734, 23.348], [4.764, 2.235, 16.988], [5.104, 0.735, 21.963], [6.93, 2.075, 16.731], [2.339, 9.492, 23.72], [7.624, 7.734, 21.768], [8.751, 6.455, 15.901], [10.036, 4.088, 16.016], [4.725, 9.78, 18.558], [7.627, 4.234, 21.769], [8.643, 1.712, 18.136], [3.632, 4.235, 23.35], [6.216, 5.988, 22.254], [3.581, 8.291, 19.115], [8.1, 7.672, 14.47], [5.099, 7.736, 21.96], [-0.468, 2.484, 23.771], [-0.468, 9.486, 23.773], [1.614, 4.195, 19.283], [1.176, 5.977, 20.114], [5.019, 2.762, 18.938], [0.743, 1.045, 15.676], [3.76, 8.217, 13.828], [2.378, 0.736, 21.762], [4.779, 9.484, 23.776], [6.218, 9.517, 20.111], [8.884, 4.234, 23.351], [7.146, 6.134, 13.284], [0.965, 5.989, 22.248], [3.569, 3.967, 19.179], [1.706, 5.16, 17.447], [1.393, 6.488, 15.01], [0.969, 2.487, 22.247], [-0.152, 7.738, 21.958], [4.456, 6.495, 16.642], [6.219, 2.485, 22.256], [6.323, 0.677, 18.167], [6.678, 2.545, 20.178], [4.546, 9.993, 10.32], [10.103, 5.899, 17.298], [5.104, 4.236, 21.963], [8.671, 6.275, 18.782], [0.968, 9.487, 22.246], [-0.147, 0.737, 21.957], [-0.47, 5.986, 23.773], [4.777, 5.986, 23.776], [1.562, 2.336, 17.788], [7.866, 4.446, 19.545], [8.881, 7.736, 23.35], [7.63, 0.729, 21.77], [6.596, 5.9, 20.132], [1.136, 9.633, 20.061], [8.65, 9.475, 15.166], [7.733, 11.03, 19.607], [2.376, 4.237, 21.766], [8.886, 0.733, 23.349], [7.59, 5.988, 23.724], [7.592, 2.487, 23.725], [1.721, 7.817, 19.422], [2.336, 5.991, 23.719], [2.901, 10.64, 17.812], [8.017, 0.636, 13.183], [6.217, 9.486, 22.253], [2.372, 7.745, 21.764], [-0.149, 4.238, 21.958], [2.34, 2.488, 23.719], [3.628, 7.737, 23.348], [4.78, 2.485, 23.776], [7.499, 7.751, 19.56], [3.039, 3.544, 15.484], [7.59, 9.485, 23.726], [10.172, 2.431, 16.977], [8.671, 1.704, 15.552], [4.125, 1.098, 19.645], [2.095, 0.853, 19.569], [7.946, 8.586, 12.481], [9.909, 4.097, 18.608], [4.428, 5.276, 14.018], [6.282, 7.98, 17.956], [8.541, 4.469, 14.372], [2.702, 10.181, 15.22], [1.036, 2.445, 20.185], [5.556, 5.634, 12.235], [4.784, 3.308, 14.335], [6.748, 3.758, 18.013], [5.654, 9.945, 12.677], [8.771, 6.569, 11.47], [4.178, 1.379, 14.434], [8.699, 9.355, 19.419], [4.703, 9.852, 14.533], [2.884, 1.514, 16.287], [2.911, 5.535, 15.836], [4.652, 9.204, 16.574], [8.903, 4.385, 12.151]]}, "run_times": ["melt and quench of 2 cells with the learned potential PET-MAD, 64 runs (166 atoms): 1,982 to 6,646 s each on 4 vCPUs (AMD EPYC, Intel Xeon).", "r²SCAN relaxation, 126 runs (166 atoms): 110 to 870 s each on 16 vCPUs (AMD EPYC, Intel Xeon).", "HSE06 single point, 4 runs (166 atoms): 451 to 991 s each on 16 vCPUs (AMD EPYC, Intel Xeon)."]}